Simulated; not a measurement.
{"material": "amorphous Sc₀.₇Ca₀.₃O₁.₃₅ on Si", "family": "amorphous insulators on silicon, germanium and other cubic channels", "design": {"channel": "Si", "host": "Sc", "guest": "Ca", "share": 0.3, "nitrogen": 0}, "what": "one periodic stack of amorphous Sc₀.₇Ca₀.₃O₁.₃₅ and Si(001), with two interfaces", "formula": "Ca15Sc36O85Si88", "method": "A stack is periodic, with two abrupt interfaces on Si(001), and has no native oxide, interlayer, hydrogen or fixed charge. The insulator has just enough extra anions to take the electrons of the faces' cut bonds. The insulator was melted and quenched between the faces by the learned potential PET-MAD, with every mass set to 25 u, under restraints that keep the channel whole, its back bonds free of anions, the anions apart and the film unpolarised. Then r²SCAN relaxed it for up to about eight steps at one k-point, with the channel's inner planes held, and lined up the two sides by the potentials at their atoms. The insulator's edges are medians over 6 cells of the glass alone, which PET-MAD quenched and r²SCAN relaxed. They are from PBE0 with 1/ε∞ of exact exchange, in one snapshot of PET-MAD's zero-point and 300 K vibrations. The channel's edges are HSE06's at r²SCAN's lattice, with the valence edge raised as spin–orbit coupling raises r²SCAN's. The code is our DFT code, but for the channel's lattice and spin–orbit shift and the glass's ε∞, which are VASP's.", "check_against_measurements": {"summary": "This method failed its check, against internal photoemission from one group on 12 channels and photoemission from seven groups on silicon. Between channels, a change in the insulator's conduction edge over the channel's valence edge was 0.68 eV off (root mean square), where 0.5 was allowed and predicting no change gives 0.70. A change of insulator was 0.69 eV off for electrons, against 0.64, and 0.87 for holes, against 0.92. Without silica, both were about twice as far off as predicting no change. Against internal photoemission, the conduction edges of insulators other than silica lay 0.5 eV too low on silicon, on average, and 0.5 eV too high on germanium. Barriers for holes were 0.7 eV too high on average, and Al₂O₃'s and HfO₂'s on silicon 0.9 to 2.3 eV too high. Nine of the alloy channels weren't compared, SiGe among them. The channel's gap, which the barrier for electrons subtracts, is unchecked, as are the density, the permittivity and the bonds.", "properties": {}}, "caveats": ["The potential feels no long-range field, and it sets where the ions near the interface end up, and so the interface's dipole. Melting eight pairs again in r²SCAN moved their mean barriers by up to 0.7 eV, and the standard errors leave that out.", "A stack has a gap if r²SCAN gives it over 0.3 eV at its one k-point. The others are averaged in, and the mean is unsound if they are the majority.", "By our own rule, a cell is partly crystallised if its cations' strongest Bragg peak is over half a perfect crystal's. Glassy ones have 0.15 to 0.4 of it, and some lie between.", "The hybrid's gaps of these glasses can miss those of real films by about 2 eV either way. Silica's is 9.9 eV against a measured 8.9 (Afanas'ev and Stesmans, 2000)."], "against_photoemission": "This very pair wasn't compared. In the check's Sc₂O₃ on Si, the insulator's conduction edge over the channel's valence edge is 0.33 eV below one group's measured value, and the barrier for holes is 0.51 eV above what follows from that group's gap of the insulator. This design may miss by another amount.", "this_stack": {"electron_barrier_ev": 1.678, "hole_barrier_ev": 2.963, "r2scan_gap_at_one_k_point_ev": 1.234}, "mean_of_all_stacks": {"electron_barrier_ev": 1.693, "hole_barrier_ev": 2.948, "percent_with_a_gap": 100.0}, "partly_crystallised": false, "strongest_bragg_peak_of_the_cations": 0.357, "mean_atom_of_the_channel_faces": {"bonds_to_insulator_anions": 2.0, "bonds_to_insulator_cations": 0.0, "bonds_along_the_face": 0.0, "share_with_under_four_bonds": 0.0}, "largest_force_left_ev_angstrom": 0.138, "quench_ps": 13.8, "structure_from_learned_potential": {"lattice_angstrom": [[10.88, 0.0, 0.0], [0.0, 10.88, 0.0], [0.0, 0.0, 32.287]], "sites_fractional": [["Si", 0.0266, 0.0119, 0.4187], ["Si", 0.2322, 0.2196, 0.4216], ["Si", 0.9853, 0.4681, 0.4211], ["Si", 0.2786, 0.7621, 0.4224], ["Si", 0.4759, 0.9756, 0.4261], ["Si", 0.7697, 0.2717, 0.4189], ["Si", 0.5309, 0.5141, 0.4205], ["Si", 0.744, 0.7164, 0.4239], ["Si", 0.1286, 0.3656, 0.3792], ["Si", 0.3752, 0.114, 0.3795], ["Si", 0.1363, 0.8705, 0.3787], ["Si", 0.3832, 0.6216, 0.3801], ["Si", 0.6326, 0.3773, 0.3759], ["Si", 0.8785, 0.1227, 0.38], ["Si", 0.6301, 0.8711, 0.3853], ["Si", 0.8815, 0.6167, 0.3794], ["Si", 0.9992, 0.2481, 0.3366], ["Si", 0.2511, 0.9987, 0.3356], ["Si", 0.0026, 0.7491, 0.338], ["Si", 0.251, 0.4994, 0.3384], ["Si", 0.4993, 0.2477, 0.3379], ["Si", 0.7484, 0.9978, 0.3395], ["Si", 0.5045, 0.7526, 0.3386], ["Si", 0.7538, 0.5028, 0.335], ["Si", 0.125, 0.125, 0.2948], ["Si", 0.375, 0.375, 0.2948], ["Si", 0.125, 0.625, 0.2948], ["Si", 0.375, 0.875, 0.2948], ["Si", 0.625, 0.125, 0.2948], ["Si", 0.875, 0.375, 0.2948], ["Si", 0.625, 0.625, 0.2948], ["Si", 0.875, 0.875, 0.2948], ["Si", 0.0, 0.0, 0.2527], ["Si", 0.25, 0.25, 0.2527], ["Si", 0.0, 0.5, 0.2527], ["Si", 0.25, 0.75, 0.2527], ["Si", 0.5, 0.0, 0.2527], ["Si", 0.75, 0.25, 0.2527], ["Si", 0.5, 0.5, 0.2527], ["Si", 0.75, 0.75, 0.2527], ["Si", 0.125, 0.375, 0.2106], ["Si", 0.375, 0.125, 0.2106], ["Si", 0.125, 0.875, 0.2106], ["Si", 0.375, 0.625, 0.2106], ["Si", 0.625, 0.375, 0.2106], ["Si", 0.875, 0.125, 0.2106], ["Si", 0.625, 0.875, 0.2106], ["Si", 0.875, 0.625, 0.2106], ["Si", 0.0, 0.25, 0.1685], ["Si", 0.25, 0.0, 0.1685], ["Si", 0.0, 0.75, 0.1685], ["Si", 0.25, 0.5, 0.1685], ["Si", 0.5, 0.25, 0.1685], ["Si", 0.75, 0.0, 0.1685], ["Si", 0.5, 0.75, 0.1685], ["Si", 0.75, 0.5, 0.1685], ["Si", 0.125, 0.125, 0.1264], ["Si", 0.375, 0.375, 0.1264], ["Si", 0.125, 0.625, 0.1264], ["Si", 0.375, 0.875, 0.1264], ["Si", 0.625, 0.125, 0.1264], ["Si", 0.875, 0.375, 0.1264], ["Si", 0.625, 0.625, 0.1264], ["Si", 0.875, 0.875, 0.1264], ["Si", 0.0018, 0.998, 0.083], ["Si", 0.2475, 0.2523, 0.0841], ["Si", 0.0003, 0.5008, 0.0814], ["Si", 0.2501, 0.7498, 0.0811], ["Si", 0.4984, 0.9998, 0.0842], ["Si", 0.7507, 0.251, 0.0821], ["Si", 0.5045, 0.4963, 0.0823], ["Si", 0.7519, 0.7475, 0.0857], ["Si", 0.1252, 0.3728, 0.0382], ["Si", 0.3706, 0.1242, 0.0428], ["Si", 0.1268, 0.878, 0.037], ["Si", 0.3819, 0.6241, 0.0395], ["Si", 0.6286, 0.371, 0.0361], ["Si", 0.8736, 0.1217, 0.0407], ["Si", 0.6242, 0.8681, 0.045], ["Si", 0.8716, 0.6298, 0.04], ["Si", 0.0154, 0.2248, 0.9965], ["Si", 0.2346, 0.0273, 0.9951], ["Si", 0.9683, 0.7819, 0.9975], ["Si", 0.2839, 0.4726, 0.9992], ["Si", 0.4814, 0.2508, 0.9971], ["Si", 0.7529, 0.9785, 0.0014], ["Si", 0.5257, 0.7357, 0.9979], ["Si", 0.7308, 0.5267, 0.9949], ["Sc", 0.1054, 0.3528, 0.7407], ["O", 0.9474, 0.2619, 0.9539], ["O", 0.8665, 0.41, 0.5564], ["Sc", 0.081, 0.1936, 0.8427], ["O", 0.6685, 0.8804, 0.631], ["O", 0.1257, 0.1182, 0.4351], ["O", 0.9362, 0.6589, 0.6982], ["Ca", 0.6911, 0.0958, 0.6615], ["O", 0.669, 0.4826, 0.7006], ["Sc", 0.3487, 0.8567, 0.7477], ["O", 0.5172, 0.328, 0.8537], ["Sc", 0.6214, 0.0247, 0.7618], ["Ca", 0.2609, 0.4839, 0.4904], ["O", 0.5092, 0.2948, 0.6826], ["O", 0.1234, 0.8771, 0.516], ["O", 0.2504, 0.5288, 0.6384], ["Ca", 0.8739, 0.7578, 0.7597], ["O", 0.5465, 0.2739, 0.5265], ["O", 0.5813, 0.701, 0.8553], ["Sc", 0.1711, 0.6527, 0.7698], ["O", 0.2197, 0.6978, 0.4638], ["Sc", 0.1119, 0.6535, 0.6748], ["Sc", 0.4923, 0.2459, 0.473], ["O", 0.4793, 0.7217, 0.6345], ["O", 0.1863, 0.6718, 0.8766], ["O", 0.5105, 0.4691, 0.7627], ["Sc", 0.8594, 0.4939, 0.6784], ["O", 0.2024, 0.7553, 0.7172], ["Ca", 0.3651, 0.3503, 0.8007], ["Sc", 0.1072, 0.0415, 0.7635], ["O", 0.2661, 0.019, 0.7277], ["O", 0.0158, 0.9852, 0.5812], ["O", 0.2805, 0.5436, 0.8072], ["O", 0.4808, 0.4455, 0.4618], ["O", 0.9511, 0.1378, 0.7973], ["O", 0.0405, 0.7697, 0.6335], ["Sc", 0.688, 0.2513, 0.8425], ["Sc", 0.1382, 0.4864, 0.8437], ["Ca", 0.4146, 0.0774, 0.8282], ["Sc", 0.8448, 0.7804, 0.6577], ["Ca", 0.0575, 0.0601, 0.6535], ["O", 0.8765, 0.9712, 0.6574], ["O", 0.0293, 0.4769, 0.8959], ["O", 0.1386, 0.4084, 0.5452], ["O", 0.4644, 0.7225, 0.724], ["Ca", 0.7216, 0.1544, 0.5224], ["O", 0.5274, 0.5069, 0.6011], ["Sc", 0.6193, 0.6243, 0.7371], ["Sc", 0.0979, 0.8101, 0.5754], ["O", 0.4927, 0.1893, 0.767], ["Ca", 0.7508, 0.6779, 0.9009], ["O", 0.8266, 0.2288, 0.8808], ["O", 0.7656, 0.1386, 0.5931], ["O", 0.8183, 0.7446, 0.4667], ["O", 0.5222, 0.0025, 0.7029], ["O", 0.2271, 0.3239, 0.8614], ["Sc", 0.6342, 0.7071, 0.5987], ["Sc", 0.3764, 0.774, 0.5244], ["Ca", 0.6094, 0.5152, 0.827], ["O", 0.0033, 0.7244, 0.9528], ["O", 0.5559, 0.7989, 0.5391], ["O", 0.7898, 0.8769, 0.8706], ["O", 0.2815, 0.7747, 0.5766], ["Sc", 0.8745, 0.2249, 0.7499], ["O", 0.382, 0.8604, 0.4422], ["Sc", 0.987, 0.3721, 0.513], ["O", 0.6651, 0.0817, 0.8245], ["Sc", 0.9934, 0.0205, 0.5181], ["O", 0.8794, 0.3668, 0.437], ["O", 0.6849, 0.2315, 0.457], ["O", 0.6843, 0.019, 0.9589], ["Sc", 0.1309, 0.4081, 0.6073], ["O", 0.7863, 0.4971, 0.9492], ["Ca", 0.5669, 0.4803, 0.5312], ["O", 0.2832, 0.3022, 0.7327], ["O", 0.2554, 0.8039, 0.7988], ["Sc", 0.881, 0.2792, 0.6011], ["Sc", 0.6114, 0.3279, 0.7394], ["Ca", 0.8715, 0.0595, 0.9203], ["O", 0.0071, 0.6753, 0.5394], ["O", 0.6314, 0.6191, 0.4358], ["O", 0.2521, 0.5175, 0.9526], ["O", 0.9768, 0.9368, 0.4582], ["O", 0.7442, 0.333, 0.7882], ["O", 0.4856, 0.9212, 0.7901], ["Sc", 0.3923, 0.1566, 0.7169], ["Sc", 0.1158, 0.6069, 0.9268], ["O", 0.4906, 0.8116, 0.9573], ["Sc", 0.0379, 0.7492, 0.4842], ["O", 0.4948, 0.1899, 0.9511], ["O", 0.7489, 0.601, 0.7801], ["O", 0.4886, 0.9587, 0.8788], ["O", 0.9195, 0.3982, 0.7303], ["Ca", 0.3712, 0.7137, 0.8477], ["O", 0.3105, 0.9966, 0.9539], ["O", 0.0499, 0.3639, 0.8032], ["O", 0.3843, 0.3648, 0.9851], ["O", 0.9451, 0.1966, 0.5162], ["O", 0.7212, 0.1588, 0.7271], ["O", 0.776, 0.3347, 0.6471], ["O", 0.2961, 0.2782, 0.4623], ["O", 0.8687, 0.8909, 0.9832], ["O", 0.0434, 0.5084, 0.4658], ["O", 0.8141, 0.9632, 0.5275], ["Sc", 0.8778, 0.4808, 0.7998], ["O", 0.3839, 0.5964, 0.534], ["O", 0.0534, 0.247, 0.621], ["O", 0.0166, 0.6138, 0.802], ["O", 0.039, 0.1688, 0.7212], ["O", 0.7928, 0.4823, 0.8585], ["O", 0.208, 0.1072, 0.8105], ["O", 0.0035, 0.9015, 0.7886], ["O", 0.122, 0.1235, 0.9828], ["Ca", 0.3577, 0.4854, 0.7057], ["Sc", 0.4933, 0.989, 0.9387], ["Sc", 0.8779, 0.5915, 0.5791], ["Sc", 0.8312, 0.9646, 0.5938], ["Ca", 0.1039, 0.8503, 0.8476], ["Sc", 0.3691, 0.6172, 0.601], ["O", 0.6287, 0.6334, 0.9812], ["O", 0.013, 0.0335, 0.8688], ["Ca", 0.3782, 0.3296, 0.9108], ["Sc", 0.6115, 0.4143, 0.6458], ["O", 0.7424, 0.9004, 0.7849], ["Sc", 0.7368, 0.7892, 0.5226], ["Sc", 0.6236, 0.8796, 0.8409], ["O", 0.9871, 0.4986, 0.6289], ["O", 0.7093, 0.7629, 0.7053], ["O", 0.7625, 0.606, 0.6333], ["O", 0.7182, 0.6145, 0.5456], ["Sc", 0.8764, 0.385, 0.9098], ["O", 0.5062, 0.0558, 0.4663], ["Sc", 0.5546, 0.8317, 0.678], ["O", 0.159, 0.519, 0.7227], ["O", 0.8221, 0.7812, 0.5837], ["Sc", 0.8668, 0.9901, 0.8237]]}, "structure_after_r2scan": {"lattice_angstrom": [[10.88, 0.0, 0.0], [0.0, 10.88, 0.0], [0.0, 0.0, 32.287]], "sites_fractional": [["Si", 0.022, 0.0184, 0.4195], ["Si", 0.2281, 0.2216, 0.4212], ["Si", 0.9828, 0.4715, 0.4217], ["Si", 0.2767, 0.769, 0.4245], ["Si", 0.4779, 0.9796, 0.4273], ["Si", 0.7682, 0.2759, 0.4206], ["Si", 0.5293, 0.5199, 0.4208], ["Si", 0.7432, 0.7178, 0.424], ["Si", 0.1262, 0.3689, 0.3795], ["Si", 0.3744, 0.1155, 0.3804], ["Si", 0.1328, 0.8744, 0.3804], ["Si", 0.3798, 0.6265, 0.3813], ["Si", 0.6318, 0.3806, 0.3769], ["Si", 0.8751, 0.1266, 0.3806], ["Si", 0.6302, 0.8736, 0.3862], ["Si", 0.8793, 0.6179, 0.3795], ["Si", 0.9983, 0.249, 0.3367], ["Si", 0.251, 0.9986, 0.336], ["Si", 0.0029, 0.7499, 0.3383], ["Si", 0.2512, 0.5009, 0.3386], ["Si", 0.4997, 0.2485, 0.3384], ["Si", 0.7484, 0.9988, 0.3394], ["Si", 0.5045, 0.7541, 0.339], ["Si", 0.7533, 0.5027, 0.3349], ["Si", 0.125, 0.125, 0.2948], ["Si", 0.375, 0.375, 0.2948], ["Si", 0.125, 0.625, 0.2948], ["Si", 0.375, 0.875, 0.2948], ["Si", 0.625, 0.125, 0.2948], ["Si", 0.875, 0.375, 0.2948], ["Si", 0.625, 0.625, 0.2948], ["Si", 0.875, 0.875, 0.2948], ["Si", 0.0, 0.0, 0.2527], ["Si", 0.25, 0.25, 0.2527], ["Si", 0.0, 0.5, 0.2527], ["Si", 0.25, 0.75, 0.2527], ["Si", 0.5, 0.0, 0.2527], ["Si", 0.75, 0.25, 0.2527], ["Si", 0.5, 0.5, 0.2527], ["Si", 0.75, 0.75, 0.2527], ["Si", 0.125, 0.375, 0.2106], ["Si", 0.375, 0.125, 0.2106], ["Si", 0.125, 0.875, 0.2106], ["Si", 0.375, 0.625, 0.2106], ["Si", 0.625, 0.375, 0.2106], ["Si", 0.875, 0.125, 0.2106], ["Si", 0.625, 0.875, 0.2106], ["Si", 0.875, 0.625, 0.2106], ["Si", 0.0, 0.25, 0.1685], ["Si", 0.25, 0.0, 0.1685], ["Si", 0.0, 0.75, 0.1685], ["Si", 0.25, 0.5, 0.1685], ["Si", 0.5, 0.25, 0.1685], ["Si", 0.75, 0.0, 0.1685], ["Si", 0.5, 0.75, 0.1685], ["Si", 0.75, 0.5, 0.1685], ["Si", 0.125, 0.125, 0.1264], ["Si", 0.375, 0.375, 0.1264], ["Si", 0.125, 0.625, 0.1264], ["Si", 0.375, 0.875, 0.1264], ["Si", 0.625, 0.125, 0.1264], ["Si", 0.875, 0.375, 0.1264], ["Si", 0.625, 0.625, 0.1264], ["Si", 0.875, 0.875, 0.1264], ["Si", 0.999, 0.0005, 0.0839], ["Si", 0.2451, 0.255, 0.0846], ["Si", 0.9996, 0.5009, 0.082], ["Si", 0.2475, 0.7516, 0.0818], ["Si", 0.4961, 0.0027, 0.0852], ["Si", 0.7494, 0.2514, 0.0823], ["Si", 0.5009, 0.4992, 0.0819], ["Si", 0.752, 0.7466, 0.086], ["Si", 0.121, 0.3734, 0.0382], ["Si", 0.368, 0.127, 0.0442], ["Si", 0.1211, 0.8795, 0.0391], ["Si", 0.3756, 0.6286, 0.0387], ["Si", 0.6244, 0.3708, 0.0369], ["Si", 0.8734, 0.1231, 0.0408], ["Si", 0.6219, 0.8709, 0.0474], ["Si", 0.8715, 0.6272, 0.0402], ["Si", 0.0141, 0.2247, 0.9958], ["Si", 0.231, 0.0266, 0.9992], ["Si", 0.9672, 0.7809, 0.9989], ["Si", 0.2749, 0.4768, 0.999], ["Si", 0.4731, 0.2564, 0.9981], ["Si", 0.7514, 0.9783, 0.004], ["Si", 0.5255, 0.741, 0.9998], ["Si", 0.7279, 0.5234, 0.997], ["Sc", 0.0781, 0.3495, 0.7386], ["O", 0.9452, 0.2607, 0.953], ["O", 0.9067, 0.4288, 0.5655], ["Sc", 0.0557, 0.1947, 0.8411], ["O", 0.6418, 0.8769, 0.636], ["O", 0.1198, 0.1247, 0.4371], ["O", 0.9137, 0.6681, 0.702], ["Ca", 0.6529, 0.0852, 0.6607], ["O", 0.6361, 0.4691, 0.6988], ["Sc", 0.3161, 0.8593, 0.7423], ["O", 0.4956, 0.3344, 0.8542], ["Sc", 0.5867, 0.0187, 0.7631], ["Ca", 0.2527, 0.4819, 0.4883], ["O", 0.495, 0.2613, 0.6803], ["O", 0.1057, 0.8894, 0.5174], ["O", 0.2185, 0.527, 0.6337], ["Ca", 0.8345, 0.7557, 0.7631], ["O", 0.5301, 0.2752, 0.5258], ["O", 0.5471, 0.7089, 0.8591], ["Sc", 0.1234, 0.6584, 0.7635], ["O", 0.2206, 0.7105, 0.4677], ["Sc", 0.0774, 0.6417, 0.6693], ["Sc", 0.4857, 0.2535, 0.4707], ["O", 0.455, 0.7107, 0.6362], ["O", 0.1717, 0.6666, 0.8717], ["O", 0.4878, 0.465, 0.7644], ["Sc", 0.8308, 0.492, 0.6781], ["O", 0.1926, 0.7415, 0.7103], ["Ca", 0.3404, 0.3543, 0.799], ["Sc", 0.076, 0.0371, 0.764], ["O", 0.2258, 0.0194, 0.7235], ["O", 0.9962, 0.9905, 0.5833], ["O", 0.2442, 0.549, 0.7968], ["O", 0.4765, 0.4511, 0.4619], ["O", 0.9232, 0.1384, 0.7972], ["O", 0.9956, 0.7514, 0.6262], ["Sc", 0.6702, 0.2599, 0.8435], ["Sc", 0.1112, 0.4908, 0.8394], ["Ca", 0.3865, 0.085, 0.8297], ["Sc", 0.8138, 0.7839, 0.6626], ["Ca", 0.0322, 0.0726, 0.6563], ["O", 0.8554, 0.9715, 0.6586], ["O", 0.0082, 0.4787, 0.8932], ["O", 0.1363, 0.3974, 0.5405], ["O", 0.4379, 0.7113, 0.7279], ["Ca", 0.6807, 0.1278, 0.5202], ["O", 0.5112, 0.5037, 0.6012], ["Sc", 0.5925, 0.6098, 0.7377], ["Sc", 0.0851, 0.8185, 0.575], ["O", 0.4588, 0.1845, 0.7667], ["Ca", 0.6793, 0.7307, 0.9167], ["O", 0.806, 0.2186, 0.8825], ["O", 0.7297, 0.1272, 0.5927], ["O", 0.8181, 0.7443, 0.4671], ["O", 0.4767, 0.9821, 0.7078], ["O", 0.2079, 0.3303, 0.8587], ["Sc", 0.6121, 0.7011, 0.5997], ["Sc", 0.3607, 0.7659, 0.5231], ["Ca", 0.5898, 0.5225, 0.8319], ["O", 0.0144, 0.7287, 0.9548], ["O", 0.5415, 0.7861, 0.5395], ["O", 0.7545, 0.8934, 0.8757], ["O", 0.2659, 0.7712, 0.5755], ["Sc", 0.8433, 0.2171, 0.7482], ["O", 0.3817, 0.867, 0.4436], ["Sc", 0.978, 0.3777, 0.5128], ["O", 0.6408, 0.0886, 0.8227], ["Sc", 0.9711, 0.0281, 0.52], ["O", 0.8805, 0.3678, 0.4398], ["O", 0.6826, 0.2382, 0.4589], ["O", 0.6787, 0.0232, 0.9628], ["Sc", 0.0902, 0.411, 0.6019], ["O", 0.7738, 0.491, 0.9504], ["Ca", 0.5529, 0.4813, 0.5315], ["O", 0.2599, 0.3084, 0.7314], ["O", 0.2097, 0.8115, 0.7915], ["Sc", 0.857, 0.265, 0.5932], ["Sc", 0.5806, 0.3169, 0.7392], ["Ca", 0.8575, 0.0587, 0.9213], ["O", 0.989, 0.6902, 0.54], ["O", 0.6302, 0.6228, 0.4379], ["O", 0.2384, 0.5145, 0.9517], ["O", 0.9646, 0.9489, 0.4592], ["O", 0.7165, 0.3229, 0.7845], ["O", 0.4485, 0.917, 0.7948], ["Sc", 0.3582, 0.1566, 0.7157], ["Sc", 0.1044, 0.6038, 0.9236], ["O", 0.5134, 0.8123, 0.9559], ["Sc", 0.0257, 0.7596, 0.4846], ["O", 0.4829, 0.1952, 0.952], ["O", 0.7184, 0.5932, 0.7817], ["O", 0.4731, 0.9815, 0.8819], ["O", 0.8875, 0.394, 0.7304], ["Ca", 0.3426, 0.7144, 0.8332], ["O", 0.312, 0.9822, 0.9606], ["O", 0.0248, 0.3612, 0.8014], ["O", 0.3785, 0.3717, 0.9862], ["O", 0.9107, 0.2073, 0.527], ["O", 0.6904, 0.1438, 0.7267], ["O", 0.7553, 0.344, 0.6395], ["O", 0.2934, 0.2811, 0.4615], ["O", 0.8593, 0.8826, 0.9843], ["O", 0.0394, 0.5171, 0.4662], ["O", 0.8016, 0.9569, 0.5278], ["Sc", 0.8503, 0.4687, 0.7962], ["O", 0.3684, 0.59, 0.5341], ["O", 0.0216, 0.2506, 0.6204], ["O", 0.983, 0.6111, 0.8019], ["O", 0.011, 0.1686, 0.7215], ["O", 0.7676, 0.4434, 0.8542], ["O", 0.1808, 0.1077, 0.8089], ["O", 0.9655, 0.9011, 0.7887], ["O", 0.1238, 0.1249, 0.9832], ["Ca", 0.321, 0.5246, 0.7114], ["Sc", 0.4882, 0.9999, 0.9414], ["Sc", 0.8726, 0.611, 0.5859], ["Sc", 0.8132, 0.9623, 0.595], ["Ca", 0.0705, 0.8439, 0.8456], ["Sc", 0.3468, 0.6091, 0.5996], ["O", 0.6265, 0.6336, 0.9854], ["O", 0.9908, 0.031, 0.8675], ["Ca", 0.3582, 0.337, 0.91], ["Sc", 0.5831, 0.3947, 0.6444], ["O", 0.7063, 0.8965, 0.7889], ["Sc", 0.7244, 0.7768, 0.5232], ["Sc", 0.5903, 0.8875, 0.8426], ["O", 0.9712, 0.509, 0.6375], ["O", 0.6804, 0.7575, 0.7092], ["O", 0.7454, 0.6174, 0.6367], ["O", 0.7137, 0.603, 0.5481], ["Sc", 0.8582, 0.3819, 0.9087], ["O", 0.5127, 0.0587, 0.4679], ["Sc", 0.5258, 0.8192, 0.6802], ["O", 0.117, 0.5171, 0.7196], ["O", 0.7841, 0.7857, 0.5835], ["Sc", 0.8324, 0.9969, 0.8257]]}, "definitions": "The barrier for holes is the channel's valence edge less the insulator's, and that for electrons is the insulator's conduction edge less the channel's. By our own rule, the glass's valence edge passes over one filled level for every 20 anions, which in oxides usually puts it 0.2 to 0.7 eV under the highest, and with nitrogen can put it further. Its conduction edge passes over up to as many empty levels that are spread over fewer than ten atoms.", "run_times": ["r²SCAN and HSE06 on the channel's crystal in our DFT code (8 atoms): 26 s on 16 vCPUs (Intel Xeon).", "melt, quench and vibrations of the glass with PET-MAD, 6 runs (108 atoms): 1,575 to 2,418 s each on 4 vCPUs (AMD EPYC, Intel Xeon).", "r²SCAN relaxation of the glass in our DFT code, 6 runs (108 atoms): 128 to 762 s each on 16 vCPUs (AMD EPYC, Intel Xeon).", "levels of the glass in our DFT code, once with HSE06 and twice with dielectric-dependent PBE0, 6 runs (108 atoms): 433 to 566 s each on 16 vCPUs (AMD EPYC, Intel Xeon).", "melt and quench of the insulator on the channel with PET-MAD, 10 runs (224 atoms): 465 to 1,278 s each on 16 vCPUs (AMD EPYC, Intel Xeon).", "r²SCAN relaxation of the stack in our DFT code, 10 runs (224 atoms): 118 to 238 s each on 16 vCPUs (AMD EPYC, Intel Xeon)."]}